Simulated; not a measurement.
{"material": "amorphous Ta₀.₆B₀.₄O₂.₁ on 4H-SiC", "family": "amorphous insulators on GaN and silicon carbide", "design": {"channel": "4H-SiC", "host": "Ta", "guest": "B", "share": 0.4, "nitrogen": 0}, "what": "one periodic stack of amorphous Ta₀.₆B₀.₄O₂.₁ and 4H-SiC(0001), with two interfaces", "formula": "Ta19B13C120H24O79Si120", "method": "Quenched from the melt with the learned potential PET-MAD, and partly relaxed in r²SCAN with the channel's inner planes held. The barriers use this stack's line-up, HSE06 edges for the channel, and dielectric-dependent PBE0 edges for the vibrating glass. The channel is two mirrored halves, whose backs are capped with hydrogen and face each other across a gap.", "check_against_measurements": {"summary": "Barriers for holes were compared with 18 photoemission values from three groups, mostly of simple oxides on GaN. A change of insulator within one group's values was 0.63 eV off, against 1.03 eV for predicting no change, but among the metal oxides alone it was hardly better than predicting no change. Barriers for electrons failed the same check (1.6 eV off, no better than no change), and oxynitrides, the interface's own dipole and the other properties are unchecked.", "properties": {"barrier for holes": {"bar": "missed, with an error in a change of 0.63 eV, where 0.5 was allowed and predicting no change gives 1.03", "least_change_taken_as_resolved": "0.65 eV"}}, "failed": {"barrier for electrons": "an error in a change of 1.63 eV, against a bar of 0.50 and 1.60 for predicting no change"}}, "known_limit": "Against 12 measured cases on GaN and SiC, ten of this method's conduction edges were within about 0.8 eV, as often high as low. MgO's was about 3 eV too low, and that of an oxide of Al and Ti 1.5 eV too high. So a change in the barrier for electrons between insulators was no better than predicting none.", "caveats": ["By our own rule, a cell is partly crystallised if its cations' strongest Bragg peak is over half a perfect crystal's. Glassy ones have 0.15 to 0.4 of it, and some lie between.", "The hybrid's gaps of these glasses can miss those of real films by about 2 eV either way. Silica's is 9.9 eV against a measured 8.9 (Afanas'ev and Stesmans, 2000), and MgO's barriers on GaN are 2.3 eV for holes and 0.1 for electrons, against a measured 1.2 and 2.8 (Supardan and colleagues, 2019)."], "quench_ps": 13.8, "partly_crystallised": false, "strongest_bragg_peak_of_the_cations": 0.268, "barriers_ev": {"electrons": 0.54, "holes": 2.772}, "r2scan_gap_at_one_k_point_ev": 2.649, "largest_force_left_ev_angstrom": 0.103, "structure_from_learned_potential": {"lattice_angstrom": [[9.228, 5.328, 0.0], [-9.228, 5.328, 0.0], [0.0, 0.0, 44.361]], "sites_fractional": [["Si", 0.0025, 0.499, 0.619], ["Si", 0.1676, 0.837, 0.6181], ["Si", 0.9973, 0.0003, 0.6171], ["Si", 0.1699, 0.3317, 0.6177], ["Si", 0.3399, 0.6664, 0.6198], ["Si", 0.3331, 0.167, 0.6155], ["Si", 0.5018, 0.4982, 0.6178], ["Si", 0.6684, 0.8317, 0.6163], ["Si", 0.5051, 0.0032, 0.6202], ["Si", 0.6633, 0.3335, 0.6188], ["Si", 0.8337, 0.666, 0.6169], ["Si", 0.8379, 0.1626, 0.6184], ["C", 0.1705, 0.6678, 0.6058], ["C", 0.337, 0.9997, 0.6041], ["C", 0.1647, 0.1647, 0.6027], ["C", 0.3354, 0.4999, 0.604], ["C", 0.5009, 0.8351, 0.6046], ["C", 0.501, 0.3342, 0.6024], ["C", 0.6666, 0.6643, 0.6028], ["C", 0.8325, 0.9982, 0.6021], ["C", 0.6709, 0.1684, 0.6055], ["C", 0.8347, 0.4983, 0.6046], ["C", 0.0005, 0.8343, 0.6035], ["C", 0.0021, 0.3326, 0.6044], ["Si", 0.1677, 0.6669, 0.562], ["Si", 0.3344, 0.9996, 0.5613], ["Si", 0.166, 0.1664, 0.5607], ["Si", 0.3337, 0.5001, 0.5613], ["Si", 0.4996, 0.8339, 0.5616], ["Si", 0.5005, 0.3341, 0.5606], ["Si", 0.6664, 0.6659, 0.5607], ["Si", 0.833, 0.9997, 0.5605], ["Si", 0.6673, 0.1668, 0.5619], ["Si", 0.8333, 0.4992, 0.5615], ["Si", 1.0, 0.8337, 0.561], ["Si", 0.0001, 0.3331, 0.5615], ["C", 0.1667, 0.5, 0.5469], ["C", 0.3333, 0.8333, 0.5469], ["C", 0.1667, 1.0, 0.5469], ["C", 0.3333, 0.3333, 0.5469], ["C", 0.5, 0.6667, 0.5469], ["C", 0.5, 0.1667, 0.5469], ["C", 0.6667, 0.5, 0.5469], ["C", 0.8333, 0.8333, 0.5469], ["C", 0.6667, 1.0, 0.5469], ["C", 0.8333, 0.3333, 0.5469], ["C", 0.0, 0.6667, 0.5469], ["C", 0.0, 0.1667, 0.5469], ["Si", 0.1667, 0.5, 0.5042], ["Si", 0.3333, 0.8333, 0.5042], ["Si", 0.1667, 1.0, 0.5042], ["Si", 0.3333, 0.3333, 0.5042], ["Si", 0.5, 0.6667, 0.5042], ["Si", 0.5, 0.1667, 0.5042], ["Si", 0.6667, 0.5, 0.5042], ["Si", 0.8333, 0.8333, 0.5042], ["Si", 0.6667, 1.0, 0.5042], ["Si", 0.8333, 0.3333, 0.5042], ["Si", 0.0, 0.6667, 0.5042], ["Si", 0.0, 0.1667, 0.5042], ["C", 0.1667, 0.6667, 0.49], ["C", 0.3333, 0.0, 0.49], ["C", 0.1667, 0.1667, 0.49], ["C", 0.3333, 0.5, 0.49], ["C", 0.5, 0.8333, 0.49], ["C", 0.5, 0.3333, 0.49], ["C", 0.6667, 0.6667, 0.49], ["C", 0.8333, 0.0, 0.49], ["C", 0.6667, 0.1667, 0.49], ["C", 0.8333, 0.5, 0.49], ["C", 0.0, 0.8333, 0.49], ["C", 0.0, 0.3333, 0.49], ["Si", 0.1667, 0.6667, 0.4475], ["Si", 0.3333, 0.0, 0.4475], ["Si", 0.1667, 0.1667, 0.4475], ["Si", 0.3333, 0.5, 0.4475], ["Si", 0.5, 0.8333, 0.4475], ["Si", 0.5, 0.3333, 0.4475], ["Si", 0.6667, 0.6667, 0.4475], ["Si", 0.8333, 0.0, 0.4475], ["Si", 0.6667, 0.1667, 0.4475], ["Si", 0.8333, 0.5, 0.4475], ["Si", 0.0, 0.8333, 0.4475], ["Si", 0.0, 0.3333, 0.4475], ["C", 1.0, 0.5, 0.4334], ["C", 0.1667, 0.8333, 0.4334], ["C", 0.0, 0.0, 0.4334], ["C", 0.1667, 0.3333, 0.4334], ["C", 0.3333, 0.6667, 0.4334], ["C", 0.3333, 0.1667, 0.4334], ["C", 0.5, 0.5, 0.4334], ["C", 0.6667, 0.8333, 0.4334], ["C", 0.5, 1.0, 0.4334], ["C", 0.6667, 0.3333, 0.4334], ["C", 0.8333, 0.6667, 0.4334], ["C", 0.8333, 0.1667, 0.4334], ["Si", 1.0, 0.5, 0.3907], ["Si", 0.1667, 0.8333, 0.3907], ["Si", 0.0, 0.0, 0.3907], ["Si", 0.1667, 0.3333, 0.3907], ["Si", 0.3333, 0.6667, 0.3907], ["Si", 0.3333, 0.1667, 0.3907], ["Si", 0.5, 0.5, 0.3907], ["Si", 0.6667, 0.8333, 0.3907], ["Si", 0.5, 1.0, 0.3907], ["Si", 0.6667, 0.3333, 0.3907], ["Si", 0.8333, 0.6667, 0.3907], ["Si", 0.8333, 0.1667, 0.3907], ["C", 0.1667, 0.6667, 0.3765], ["C", 0.3333, 0.0, 0.3765], ["C", 0.1667, 0.1667, 0.3765], ["C", 0.3333, 0.5, 0.3765], ["C", 0.5, 0.8333, 0.3765], ["C", 0.5, 0.3333, 0.3765], ["C", 0.6667, 0.6667, 0.3765], ["C", 0.8333, 0.0, 0.3765], ["C", 0.6667, 0.1667, 0.3765], ["C", 0.8333, 0.5, 0.3765], ["C", 0.0, 0.8333, 0.3765], ["C", 0.0, 0.3333, 0.3765], ["H", 0.1667, 0.6667, 0.3524], ["H", 0.3333, 0.0, 0.3524], ["H", 0.1667, 0.1667, 0.3524], ["H", 0.3333, 0.5, 0.3524], ["H", 0.5, 0.8333, 0.3524], ["H", 0.5, 0.3333, 0.3524], ["H", 0.6667, 0.6667, 0.3524], ["H", 0.8333, 0.0, 0.3524], ["H", 0.6667, 0.1667, 0.3524], ["H", 0.8333, 0.5, 0.3524], ["H", 0.0, 0.8333, 0.3524], ["H", 0.0, 0.3333, 0.3524], ["Si", 0.0013, 0.5063, 0.9993], ["Si", 0.1678, 0.8365, 0.9993], ["Si", 0.9952, 0.0061, 0.9977], ["Si", 0.1677, 0.3359, 0.0001], ["Si", 0.3377, 0.6752, 0.9999], ["Si", 0.3329, 0.1694, 0.0015], ["Si", 0.4976, 0.5007, 0.9996], ["Si", 0.6643, 0.8389, 0.9995], ["Si", 0.5019, 0.0044, 0.0025], ["Si", 0.6654, 0.3368, 0.0005], ["Si", 0.837, 0.672, 0.9987], ["Si", 0.8311, 0.1689, 0.0011], ["C", 0.1679, 0.6701, 0.014], ["C", 0.3324, 0.0021, 0.0144], ["C", 0.1638, 0.1679, 0.0141], ["C", 0.3331, 0.5043, 0.0138], ["C", 0.501, 0.837, 0.0158], ["C", 0.5, 0.3367, 0.015], ["C", 0.6674, 0.6698, 0.0119], ["C", 0.8313, 0.0022, 0.0145], ["C", 0.6676, 0.1725, 0.0151], ["C", 0.8339, 0.5042, 0.0136], ["C", 0.0008, 0.8398, 0.0128], ["C", 0.0008, 0.3379, 0.0131], ["Si", 0.1669, 0.6672, 0.0565], ["Si", 0.3326, 0.9998, 0.0569], ["Si", 0.1655, 0.1663, 0.0566], ["Si", 0.3332, 0.5008, 0.0565], ["Si", 0.5003, 0.8336, 0.0573], ["Si", 0.5001, 0.3341, 0.057], ["Si", 0.667, 0.6673, 0.0558], ["Si", 0.833, 1.0, 0.0567], ["Si", 0.667, 0.1677, 0.0572], ["Si", 0.8336, 0.501, 0.0565], ["Si", 0.0001, 0.8349, 0.0559], ["Si", 0.0005, 0.3345, 0.0563], ["C", 0.1667, 0.5, 0.0708], ["C", 0.3333, 0.8333, 0.0708], ["C", 0.1667, 1.0, 0.0708], ["C", 0.3333, 0.3333, 0.0708], ["C", 0.5, 0.6667, 0.0708], ["C", 0.5, 0.1667, 0.0708], ["C", 0.6667, 0.5, 0.0708], ["C", 0.8333, 0.8333, 0.0708], ["C", 0.6667, 1.0, 0.0708], ["C", 0.8333, 0.3333, 0.0708], ["C", 0.0, 0.6667, 0.0708], ["C", 0.0, 0.1667, 0.0708], ["Si", 0.1667, 0.5, 0.1135], ["Si", 0.3333, 0.8333, 0.1135], ["Si", 0.1667, 1.0, 0.1135], ["Si", 0.3333, 0.3333, 0.1135], ["Si", 0.5, 0.6667, 0.1135], ["Si", 0.5, 0.1667, 0.1135], ["Si", 0.6667, 0.5, 0.1135], ["Si", 0.8333, 0.8333, 0.1135], ["Si", 0.6667, 1.0, 0.1135], ["Si", 0.8333, 0.3333, 0.1135], ["Si", 0.0, 0.6667, 0.1135], ["Si", 0.0, 0.1667, 0.1135], ["C", 0.1667, 0.6667, 0.1277], ["C", 0.3333, 0.0, 0.1277], ["C", 0.1667, 0.1667, 0.1277], ["C", 0.3333, 0.5, 0.1277], ["C", 0.5, 0.8333, 0.1277], ["C", 0.5, 0.3333, 0.1277], ["C", 0.6667, 0.6667, 0.1277], ["C", 0.8333, 0.0, 0.1277], ["C", 0.6667, 0.1667, 0.1277], ["C", 0.8333, 0.5, 0.1277], ["C", 0.0, 0.8333, 0.1277], ["C", 0.0, 0.3333, 0.1277], ["Si", 0.1667, 0.6667, 0.1703], ["Si", 0.3333, 0.0, 0.1703], ["Si", 0.1667, 0.1667, 0.1703], ["Si", 0.3333, 0.5, 0.1703], ["Si", 0.5, 0.8333, 0.1703], ["Si", 0.5, 0.3333, 0.1703], ["Si", 0.6667, 0.6667, 0.1703], ["Si", 0.8333, 0.0, 0.1703], ["Si", 0.6667, 0.1667, 0.1703], ["Si", 0.8333, 0.5, 0.1703], ["Si", 0.0, 0.8333, 0.1703], ["Si", 0.0, 0.3333, 0.1703], ["C", 1.0, 0.5, 0.1843], ["C", 0.1667, 0.8333, 0.1843], ["C", 0.0, 0.0, 0.1843], ["C", 0.1667, 0.3333, 0.1843], ["C", 0.3333, 0.6667, 0.1843], ["C", 0.3333, 0.1667, 0.1843], ["C", 0.5, 0.5, 0.1843], ["C", 0.6667, 0.8333, 0.1843], ["C", 0.5, 1.0, 0.1843], ["C", 0.6667, 0.3333, 0.1843], ["C", 0.8333, 0.6667, 0.1843], ["C", 0.8333, 0.1667, 0.1843], ["Si", 1.0, 0.5, 0.227], ["Si", 0.1667, 0.8333, 0.227], ["Si", 0.0, 0.0, 0.227], ["Si", 0.1667, 0.3333, 0.227], ["Si", 0.3333, 0.6667, 0.227], ["Si", 0.3333, 0.1667, 0.227], ["Si", 0.5, 0.5, 0.227], ["Si", 0.6667, 0.8333, 0.227], ["Si", 0.5, 1.0, 0.227], ["Si", 0.6667, 0.3333, 0.227], ["Si", 0.8333, 0.6667, 0.227], ["Si", 0.8333, 0.1667, 0.227], ["C", 0.1667, 0.6667, 0.2413], ["C", 0.3333, 0.0, 0.2413], ["C", 0.1667, 0.1667, 0.2413], ["C", 0.3333, 0.5, 0.2413], ["C", 0.5, 0.8333, 0.2413], ["C", 0.5, 0.3333, 0.2413], ["C", 0.6667, 0.6667, 0.2413], ["C", 0.8333, 0.0, 0.2413], ["C", 0.6667, 0.1667, 0.2413], ["C", 0.8333, 0.5, 0.2413], ["C", 0.0, 0.8333, 0.2413], ["C", 0.0, 0.3333, 0.2413], ["H", 0.1667, 0.6667, 0.2654], ["H", 0.3333, 0.0, 0.2654], ["H", 0.1667, 0.1667, 0.2654], ["H", 0.3333, 0.5, 0.2654], ["H", 0.5, 0.8333, 0.2654], ["H", 0.5, 0.3333, 0.2654], ["H", 0.6667, 0.6667, 0.2654], ["H", 0.8333, 0.0, 0.2654], ["H", 0.6667, 0.1667, 0.2654], ["H", 0.8333, 0.5, 0.2654], ["H", 0.0, 0.8333, 0.2654], ["H", 0.0, 0.3333, 0.2654], ["O", 0.2387, 0.159, 0.9113], ["Ta", 0.6256, 0.5646, 0.7422], ["O", 0.8519, 0.1409, 0.655], ["O", 0.0741, 0.8635, 0.9082], ["O", 0.9337, 0.0657, 0.7589], ["O", 0.2241, 0.2207, 0.7736], ["O", 0.6624, 0.3381, 0.964], ["O", 0.368, 0.6611, 0.6567], ["O", 0.8518, 0.2117, 0.7381], ["O", 0.9024, 0.9536, 0.8973], ["O", 0.1058, 0.5743, 0.905], ["Ta", 0.7271, 0.9409, 0.7317], ["O", 0.972, 0.8603, 0.8592], ["O", 0.8696, 0.5544, 0.9067], ["O", 0.1743, 0.3286, 0.6542], ["Ta", 0.3585, 0.3625, 0.7985], ["O", 0.1607, 0.8545, 0.6543], ["O", 0.667, 0.2011, 0.8091], ["O", 0.5042, 0.4988, 0.6556], ["Ta", 0.6955, 0.3916, 0.8107], ["O", 0.8282, 0.1641, 0.9646], ["O", 0.4756, 0.3125, 0.8188], ["O", 0.9808, 0.7807, 0.694], ["B", 0.6442, 0.3226, 0.9339], ["O", 0.8989, 0.5033, 0.7984], ["O", 0.6442, 0.4264, 0.7733], ["B", 0.2122, 0.3437, 0.6838], ["B", 0.985, 0.8883, 0.8891], ["O", 0.685, 0.9824, 0.8397], ["O", 0.4758, 0.4802, 0.9631], ["Ta", 0.5299, 0.6807, 0.6814], ["O", 0.2078, 0.7195, 0.8218], ["B", 0.3277, 0.7067, 0.8257], ["Ta", 0.9822, 0.6306, 0.7669], ["O", 0.7046, 0.778, 0.7501], ["B", 0.5282, 0.3448, 0.8882], ["O", 0.1589, 0.8211, 0.9626], ["O", 0.0668, 0.5525, 0.7423], ["O", 0.6744, 0.98, 0.9149], ["Ta", 0.2175, 0.9098, 0.8167], ["O", 0.3605, 0.703, 0.9635], ["Ta", 0.0523, 0.5093, 0.6984], ["O", 0.0015, 0.5259, 0.9623], ["Ta", 0.8173, 0.9173, 0.8509], ["O", 0.8484, 0.3786, 0.7038], ["O", 0.5376, 0.3474, 0.9205], ["Ta", 0.8951, 0.3936, 0.8914], ["O", 0.2593, 0.931, 0.8593], ["O", 0.8075, 0.375, 0.856], ["O", 0.6722, 0.1204, 0.7026], ["B", 0.1011, 0.7873, 0.6807], ["O", 0.7235, 0.6912, 0.6969], ["O", 0.5643, 0.8419, 0.7071], ["O", 0.5687, 0.4759, 0.8759], ["Ta", 0.4985, 0.8664, 0.9377], ["B", 0.6557, 0.5853, 0.8562], ["B", 0.8448, 0.7161, 0.6814], ["O", 0.8765, 0.9274, 0.8107], ["O", 0.6548, 0.8525, 0.9628], ["Ta", 0.4709, 0.2982, 0.682], ["O", 0.5235, 0.0129, 0.6574], ["O", 0.3937, 0.9616, 0.9171], ["O", 0.5093, 0.0058, 0.9663], ["Ta", 0.3261, 0.3238, 0.9393], ["O", 0.7211, 0.2845, 0.9157], ["O", 0.4611, 0.2099, 0.8763], ["Ta", 0.3034, 0.0348, 0.895], ["O", 0.3357, 0.1778, 0.6512], ["O", 0.013, 0.4983, 0.6558], ["O", 0.8634, 0.0135, 0.6987], ["Ta", 0.0052, 0.6743, 0.9366], ["O", 0.4749, 0.5723, 0.7171], ["O", 0.4581, 0.1244, 0.6968], ["O", 0.4119, 0.7316, 0.9045], ["O", 0.0776, 0.3934, 0.8644], ["B", 0.0843, 0.2981, 0.8456], ["O", 0.9826, 0.1528, 0.8421], ["O", 0.1647, 0.0561, 0.818], ["O", 0.1802, 0.329, 0.9629], ["B", 0.5505, 0.0855, 0.6843], ["O", 0.9379, 0.2368, 0.9091], ["B", 0.9319, 0.1963, 0.7602], ["O", 0.9936, 0.2714, 0.7855], ["O", 0.9746, 0.0186, 0.961], ["O", 0.6748, 0.7236, 0.8596], ["O", 0.4008, 0.0038, 0.8015], ["O", 0.2014, 0.3351, 0.8256], ["Ta", 0.0394, 0.1159, 0.7993], ["O", 0.1601, 0.7152, 0.695], ["O", 0.3334, 0.6172, 0.8474], ["O", 0.719, 0.5601, 0.8328], ["Ta", 0.5817, 0.9955, 0.805], ["O", 0.8309, 0.6604, 0.6532], ["O", 0.6342, 0.33, 0.6551], ["Ta", 0.8617, 0.0701, 0.9317], ["O", 0.3342, 0.1814, 0.9651], ["O", 0.6468, 0.9909, 0.7671], ["B", 0.7878, 0.242, 0.7141], ["O", 0.8401, 0.6339, 0.7454], ["O", 0.0917, 0.8201, 0.7822], ["B", 0.8933, 0.0497, 0.6691], ["O", 0.8611, 0.6771, 0.9613], ["O", 0.4503, 0.7899, 0.8095], ["O", 0.5896, 0.4126, 0.715], ["O", 0.978, 0.0054, 0.6539], ["O", 0.4726, 0.5223, 0.7752], ["O", 0.3019, 0.3048, 0.6965], ["Ta", 0.2638, 0.5645, 0.8873], ["O", 0.151, 0.4077, 0.7017], ["O", 0.669, 0.8211, 0.6527], ["O", 0.3081, 0.4358, 0.9058]]}, "structure_after_r2scan": {"lattice_angstrom": [[9.228, 5.328, 0.0], [-9.228, 5.328, 0.0], [0.0, 0.0, 44.361]], "sites_fractional": [["Si", 0.0013, 0.4969, 0.6189], ["Si", 0.1666, 0.835, 0.6181], ["Si", 0.9973, 0.9985, 0.6168], ["Si", 0.1695, 0.3302, 0.6174], ["Si", 0.3394, 0.6645, 0.6195], ["Si", 0.3322, 0.1649, 0.6152], ["Si", 0.5012, 0.4963, 0.6173], ["Si", 0.668, 0.8299, 0.6162], ["Si", 0.5044, 0.001, 0.6197], ["Si", 0.6628, 0.3318, 0.6185], ["Si", 0.8333, 0.6646, 0.6166], ["Si", 0.8374, 0.1607, 0.6183], ["C", 0.1697, 0.6662, 0.606], ["C", 0.336, 0.9979, 0.6041], ["C", 0.1645, 0.1634, 0.6026], ["C", 0.3348, 0.4982, 0.6038], ["C", 0.5008, 0.8335, 0.6045], ["C", 0.5002, 0.3322, 0.6023], ["C", 0.6663, 0.6628, 0.6027], ["C", 0.8319, 0.9964, 0.6021], ["C", 0.6705, 0.1669, 0.6055], ["C", 0.834, 0.4968, 0.6045], ["C", 0.0001, 0.8327, 0.6034], ["C", 0.0016, 0.331, 0.6045], ["Si", 0.1676, 0.6666, 0.5619], ["Si", 0.3341, 0.9991, 0.5613], ["Si", 0.1658, 0.166, 0.5606], ["Si", 0.3336, 0.4997, 0.5612], ["Si", 0.4996, 0.8335, 0.5615], ["Si", 0.5003, 0.3338, 0.5605], ["Si", 0.6663, 0.6656, 0.5607], ["Si", 0.8329, 0.9994, 0.5604], ["Si", 0.6674, 0.1666, 0.5618], ["Si", 0.8332, 0.4988, 0.5615], ["Si", 0.9999, 0.8335, 0.5609], ["Si", 0.9999, 0.3327, 0.5614], ["C", 0.1667, 0.5, 0.5469], ["C", 0.3333, 0.8333, 0.5469], ["C", 0.1667, 1.0, 0.5469], ["C", 0.3333, 0.3333, 0.5469], ["C", 0.5, 0.6667, 0.5469], ["C", 0.5, 0.1667, 0.5469], ["C", 0.6667, 0.5, 0.5469], ["C", 0.8333, 0.8333, 0.5469], ["C", 0.6667, 1.0, 0.5469], ["C", 0.8333, 0.3333, 0.5469], ["C", 0.0, 0.6667, 0.5469], ["C", 0.0, 0.1667, 0.5469], ["Si", 0.1667, 0.5, 0.5042], ["Si", 0.3333, 0.8333, 0.5042], ["Si", 0.1667, 1.0, 0.5042], ["Si", 0.3333, 0.3333, 0.5042], ["Si", 0.5, 0.6667, 0.5042], ["Si", 0.5, 0.1667, 0.5042], ["Si", 0.6667, 0.5, 0.5042], ["Si", 0.8333, 0.8333, 0.5042], ["Si", 0.6667, 1.0, 0.5042], ["Si", 0.8333, 0.3333, 0.5042], ["Si", 0.0, 0.6667, 0.5042], ["Si", 0.0, 0.1667, 0.5042], ["C", 0.1667, 0.6667, 0.49], ["C", 0.3333, 0.0, 0.49], ["C", 0.1667, 0.1667, 0.49], ["C", 0.3333, 0.5, 0.49], ["C", 0.5, 0.8333, 0.49], ["C", 0.5, 0.3333, 0.49], ["C", 0.6667, 0.6667, 0.49], ["C", 0.8333, 0.0, 0.49], ["C", 0.6667, 0.1667, 0.49], ["C", 0.8333, 0.5, 0.49], ["C", 0.0, 0.8333, 0.49], ["C", 0.0, 0.3333, 0.49], ["Si", 0.1667, 0.6667, 0.4475], ["Si", 0.3333, 0.0, 0.4475], ["Si", 0.1667, 0.1667, 0.4475], ["Si", 0.3333, 0.5, 0.4475], ["Si", 0.5, 0.8333, 0.4475], ["Si", 0.5, 0.3333, 0.4475], ["Si", 0.6667, 0.6667, 0.4475], ["Si", 0.8333, 0.0, 0.4475], ["Si", 0.6667, 0.1667, 0.4475], ["Si", 0.8333, 0.5, 0.4475], ["Si", 0.0, 0.8333, 0.4475], ["Si", 0.0, 0.3333, 0.4475], ["C", 1.0, 0.5, 0.4334], ["C", 0.1667, 0.8333, 0.4334], ["C", 0.0, 0.0, 0.4334], ["C", 0.1667, 0.3333, 0.4334], ["C", 0.3333, 0.6667, 0.4334], ["C", 0.3333, 0.1667, 0.4334], ["C", 0.5, 0.5, 0.4334], ["C", 0.6667, 0.8333, 0.4334], ["C", 0.5, 1.0, 0.4334], ["C", 0.6667, 0.3333, 0.4334], ["C", 0.8333, 0.6667, 0.4334], ["C", 0.8333, 0.1667, 0.4334], ["Si", 1.0, 0.5, 0.3907], ["Si", 0.1667, 0.8333, 0.3907], ["Si", 0.0, 0.0, 0.3907], ["Si", 0.1667, 0.3333, 0.3907], ["Si", 0.3333, 0.6667, 0.3907], ["Si", 0.3333, 0.1667, 0.3907], ["Si", 0.5, 0.5, 0.3907], ["Si", 0.6667, 0.8333, 0.3907], ["Si", 0.5, 1.0, 0.3907], ["Si", 0.6667, 0.3333, 0.3907], ["Si", 0.8333, 0.6667, 0.3907], ["Si", 0.8333, 0.1667, 0.3907], ["C", 0.1667, 0.6667, 0.3765], ["C", 0.3333, 0.0, 0.3765], ["C", 0.1667, 0.1667, 0.3765], ["C", 0.3333, 0.5, 0.3765], ["C", 0.5, 0.8333, 0.3765], ["C", 0.5, 0.3333, 0.3765], ["C", 0.6667, 0.6667, 0.3765], ["C", 0.8333, 0.0, 0.3765], ["C", 0.6667, 0.1667, 0.3765], ["C", 0.8333, 0.5, 0.3765], ["C", 0.0, 0.8333, 0.3765], ["C", 0.0, 0.3333, 0.3765], ["H", 0.1667, 0.6667, 0.3524], ["H", 0.3333, 0.0, 0.3524], ["H", 0.1667, 0.1667, 0.3524], ["H", 0.3333, 0.5, 0.3524], ["H", 0.5, 0.8333, 0.3524], ["H", 0.5, 0.3333, 0.3524], ["H", 0.6667, 0.6667, 0.3524], ["H", 0.8333, 0.0, 0.3524], ["H", 0.6667, 0.1667, 0.3524], ["H", 0.8333, 0.5, 0.3524], ["H", 0.0, 0.8333, 0.3524], ["H", 0.0, 0.3333, 0.3524], ["Si", 1.0, 0.5033, 0.9998], ["Si", 0.166, 0.8333, 0.9992], ["Si", 0.9941, 0.0029, 0.9981], ["Si", 0.1665, 0.3337, 0.0004], ["Si", 0.337, 0.6726, 0.0002], ["Si", 0.3318, 0.1668, 0.0017], ["Si", 0.4964, 0.4982, 0.9997], ["Si", 0.6643, 0.8379, 0.9994], ["Si", 0.5008, 0.0024, 0.0022], ["Si", 0.6644, 0.3344, 0.0007], ["Si", 0.8349, 0.6691, 0.9993], ["Si", 0.83, 0.1668, 0.0011], ["C", 0.1673, 0.6679, 0.0139], ["C", 0.3314, 0.9996, 0.0141], ["C", 0.1631, 0.1658, 0.0141], ["C", 0.3323, 0.5023, 0.0138], ["C", 0.5007, 0.8356, 0.0156], ["C", 0.4992, 0.3345, 0.0149], ["C", 0.6659, 0.6682, 0.0118], ["C", 0.8309, 0.0007, 0.0146], ["C", 0.6665, 0.1703, 0.015], ["C", 0.8325, 0.5018, 0.0138], ["C", 0.9997, 0.8373, 0.0128], ["C", 0.9996, 0.3355, 0.013], ["Si", 0.1669, 0.6668, 0.0565], ["Si", 0.3324, 0.9993, 0.0568], ["Si", 0.1653, 0.1659, 0.0566], ["Si", 0.333, 0.5003, 0.0566], ["Si", 0.5003, 0.8335, 0.0572], ["Si", 0.4999, 0.3337, 0.057], ["Si", 0.6666, 0.6669, 0.0559], ["Si", 0.8328, 0.9997, 0.0567], ["Si", 0.6667, 0.1672, 0.0572], ["Si", 0.8332, 0.5004, 0.0565], ["Si", 0.0, 0.8344, 0.056], ["Si", 0.0002, 0.3339, 0.0564], ["C", 0.1667, 0.5, 0.0708], ["C", 0.3333, 0.8333, 0.0708], ["C", 0.1667, 1.0, 0.0708], ["C", 0.3333, 0.3333, 0.0708], ["C", 0.5, 0.6667, 0.0708], ["C", 0.5, 0.1667, 0.0708], ["C", 0.6667, 0.5, 0.0708], ["C", 0.8333, 0.8333, 0.0708], ["C", 0.6667, 1.0, 0.0708], ["C", 0.8333, 0.3333, 0.0708], ["C", 0.0, 0.6667, 0.0708], ["C", 0.0, 0.1667, 0.0708], ["Si", 0.1667, 0.5, 0.1135], ["Si", 0.3333, 0.8333, 0.1135], ["Si", 0.1667, 1.0, 0.1135], ["Si", 0.3333, 0.3333, 0.1135], ["Si", 0.5, 0.6667, 0.1135], ["Si", 0.5, 0.1667, 0.1135], ["Si", 0.6667, 0.5, 0.1135], ["Si", 0.8333, 0.8333, 0.1135], ["Si", 0.6667, 1.0, 0.1135], ["Si", 0.8333, 0.3333, 0.1135], ["Si", 0.0, 0.6667, 0.1135], ["Si", 0.0, 0.1667, 0.1135], ["C", 0.1667, 0.6667, 0.1277], ["C", 0.3333, 0.0, 0.1277], ["C", 0.1667, 0.1667, 0.1277], ["C", 0.3333, 0.5, 0.1277], ["C", 0.5, 0.8333, 0.1277], ["C", 0.5, 0.3333, 0.1277], ["C", 0.6667, 0.6667, 0.1277], ["C", 0.8333, 0.0, 0.1277], ["C", 0.6667, 0.1667, 0.1277], ["C", 0.8333, 0.5, 0.1277], ["C", 0.0, 0.8333, 0.1277], ["C", 0.0, 0.3333, 0.1277], ["Si", 0.1667, 0.6667, 0.1703], ["Si", 0.3333, 0.0, 0.1703], ["Si", 0.1667, 0.1667, 0.1703], ["Si", 0.3333, 0.5, 0.1703], ["Si", 0.5, 0.8333, 0.1703], ["Si", 0.5, 0.3333, 0.1703], ["Si", 0.6667, 0.6667, 0.1703], ["Si", 0.8333, 0.0, 0.1703], ["Si", 0.6667, 0.1667, 0.1703], ["Si", 0.8333, 0.5, 0.1703], ["Si", 0.0, 0.8333, 0.1703], ["Si", 0.0, 0.3333, 0.1703], ["C", 1.0, 0.5, 0.1843], ["C", 0.1667, 0.8333, 0.1843], ["C", 0.0, 0.0, 0.1843], ["C", 0.1667, 0.3333, 0.1843], ["C", 0.3333, 0.6667, 0.1843], ["C", 0.3333, 0.1667, 0.1843], ["C", 0.5, 0.5, 0.1843], ["C", 0.6667, 0.8333, 0.1843], ["C", 0.5, 1.0, 0.1843], ["C", 0.6667, 0.3333, 0.1843], ["C", 0.8333, 0.6667, 0.1843], ["C", 0.8333, 0.1667, 0.1843], ["Si", 1.0, 0.5, 0.227], ["Si", 0.1667, 0.8333, 0.227], ["Si", 0.0, 0.0, 0.227], ["Si", 0.1667, 0.3333, 0.227], ["Si", 0.3333, 0.6667, 0.227], ["Si", 0.3333, 0.1667, 0.227], ["Si", 0.5, 0.5, 0.227], ["Si", 0.6667, 0.8333, 0.227], ["Si", 0.5, 1.0, 0.227], ["Si", 0.6667, 0.3333, 0.227], ["Si", 0.8333, 0.6667, 0.227], ["Si", 0.8333, 0.1667, 0.227], ["C", 0.1667, 0.6667, 0.2413], ["C", 0.3333, 0.0, 0.2413], ["C", 0.1667, 0.1667, 0.2413], ["C", 0.3333, 0.5, 0.2413], ["C", 0.5, 0.8333, 0.2413], ["C", 0.5, 0.3333, 0.2413], ["C", 0.6667, 0.6667, 0.2413], ["C", 0.8333, 0.0, 0.2413], ["C", 0.6667, 0.1667, 0.2413], ["C", 0.8333, 0.5, 0.2413], ["C", 0.0, 0.8333, 0.2413], ["C", 0.0, 0.3333, 0.2413], ["H", 0.1667, 0.6667, 0.2654], ["H", 0.3333, 0.0, 0.2654], ["H", 0.1667, 0.1667, 0.2654], ["H", 0.3333, 0.5, 0.2654], ["H", 0.5, 0.8333, 0.2654], ["H", 0.5, 0.3333, 0.2654], ["H", 0.6667, 0.6667, 0.2654], ["H", 0.8333, 0.0, 0.2654], ["H", 0.6667, 0.1667, 0.2654], ["H", 0.8333, 0.5, 0.2654], ["H", 0.0, 0.8333, 0.2654], ["H", 0.0, 0.3333, 0.2654], ["O", 0.2313, 0.1529, 0.9115], ["Ta", 0.6193, 0.5541, 0.7425], ["O", 0.8519, 0.1371, 0.655], ["O", 0.0661, 0.8534, 0.9085], ["O", 0.9323, 0.0528, 0.7588], ["O", 0.2194, 0.2069, 0.7739], ["O", 0.6624, 0.3362, 0.9641], ["O", 0.3691, 0.6586, 0.6564], ["O", 0.8439, 0.1939, 0.7385], ["O", 0.8909, 0.9373, 0.8973], ["O", 0.0973, 0.5557, 0.9046], ["Ta", 0.7261, 0.9318, 0.7316], ["O", 0.9674, 0.8505, 0.8592], ["O", 0.8668, 0.5447, 0.907], ["O", 0.1749, 0.3263, 0.6539], ["Ta", 0.3516, 0.35, 0.7987], ["O", 0.1589, 0.851, 0.6545], ["O", 0.6524, 0.1825, 0.809], ["O", 0.5035, 0.495, 0.6553], ["Ta", 0.6884, 0.3756, 0.8109], ["O", 0.8248, 0.1589, 0.9644], ["O", 0.4693, 0.3014, 0.8191], ["O", 0.979, 0.7662, 0.6944], ["B", 0.6397, 0.3146, 0.9343], ["O", 0.8898, 0.4799, 0.7973], ["O", 0.6369, 0.4133, 0.7737], ["B", 0.211, 0.3388, 0.6834], ["B", 0.9774, 0.8764, 0.8892], ["O", 0.675, 0.9647, 0.8388], ["O", 0.4741, 0.4762, 0.963], ["Ta", 0.5296, 0.6749, 0.6808], ["O", 0.1998, 0.7037, 0.8235], ["B", 0.3203, 0.6901, 0.826], ["Ta", 0.9759, 0.6165, 0.7673], ["O", 0.703, 0.7677, 0.7501], ["B", 0.5234, 0.3338, 0.8887], ["O", 0.1546, 0.8155, 0.9624], ["O", 0.069, 0.5509, 0.742], ["O", 0.6642, 0.9652, 0.9137], ["Ta", 0.2065, 0.8925, 0.8185], ["O", 0.3616, 0.6983, 0.9636], ["Ta", 0.0512, 0.5038, 0.6982], ["O", 0.9991, 0.5201, 0.9626], ["Ta", 0.8091, 0.9045, 0.8513], ["O", 0.8489, 0.3702, 0.7051], ["O", 0.5313, 0.3367, 0.9209], ["Ta", 0.8899, 0.3797, 0.8921], ["O", 0.2533, 0.9207, 0.8607], ["O", 0.8051, 0.3614, 0.8564], ["O", 0.6702, 0.115, 0.7019], ["B", 0.1017, 0.7797, 0.6806], ["O", 0.7227, 0.6853, 0.6966], ["O", 0.564, 0.8359, 0.7072], ["O", 0.569, 0.4652, 0.8762], ["Ta", 0.4912, 0.86, 0.9375], ["B", 0.6539, 0.572, 0.8561], ["B", 0.8439, 0.7086, 0.6814], ["O", 0.87, 0.9141, 0.8109], ["O", 0.6588, 0.8544, 0.9622], ["Ta", 0.4695, 0.2928, 0.6815], ["O", 0.5215, 0.0084, 0.657], ["O", 0.3863, 0.9541, 0.9176], ["O", 0.5088, 0.0026, 0.9658], ["Ta", 0.3233, 0.319, 0.94], ["O", 0.7143, 0.2742, 0.916], ["O", 0.4549, 0.1994, 0.8766], ["Ta", 0.2959, 0.0282, 0.8959], ["O", 0.3336, 0.1749, 0.651], ["O", 0.0079, 0.4927, 0.6559], ["O", 0.861, 0.0061, 0.6983], ["Ta", 0.997, 0.6655, 0.9375], ["O", 0.4737, 0.5681, 0.7169], ["O", 0.4563, 0.1193, 0.6965], ["O", 0.3981, 0.7239, 0.9041], ["O", 0.0726, 0.3768, 0.8651], ["B", 0.077, 0.2812, 0.8462], ["O", 0.9742, 0.1365, 0.8426], ["O", 0.1597, 0.0445, 0.8187], ["O", 0.1778, 0.3258, 0.963], ["B", 0.5483, 0.0798, 0.6839], ["O", 0.9254, 0.2171, 0.9092], ["B", 0.9271, 0.1813, 0.7605], ["O", 0.9857, 0.2561, 0.7859], ["O", 0.9715, 0.0105, 0.9612], ["O", 0.6697, 0.7091, 0.8589], ["O", 0.3871, 0.9834, 0.8019], ["O", 0.1916, 0.3171, 0.8257], ["Ta", 0.0347, 0.1013, 0.7998], ["O", 0.1647, 0.7095, 0.6941], ["O", 0.3289, 0.5992, 0.8469], ["O", 0.7181, 0.5463, 0.8329], ["Ta", 0.5696, 0.9775, 0.8045], ["O", 0.8313, 0.6585, 0.6528], ["O", 0.6321, 0.3269, 0.6549], ["Ta", 0.8493, 0.0527, 0.933], ["O", 0.3314, 0.1758, 0.9651], ["O", 0.6376, 0.9749, 0.7667], ["B", 0.7854, 0.2321, 0.7145], ["O", 0.8327, 0.6168, 0.7458], ["O", 0.0785, 0.8024, 0.7844], ["B", 0.8923, 0.0448, 0.6687], ["O", 0.855, 0.6708, 0.9617], ["O", 0.4392, 0.7714, 0.8087], ["O", 0.5867, 0.4059, 0.7151], ["O", 0.978, 0.0019, 0.6536], ["O", 0.4644, 0.5082, 0.7746], ["O", 0.3009, 0.3007, 0.6963], ["Ta", 0.2585, 0.5517, 0.8872], ["O", 0.1487, 0.4016, 0.7014], ["O", 0.6697, 0.8179, 0.6527], ["O", 0.311, 0.4293, 0.9055]]}, "definitions": "The barrier for holes is the channel's valence edge less the insulator's, and that for electrons is the insulator's conduction edge less the channel's. By our own rule, the glass's valence edge passes over one filled level for every 20 anions, which in oxides usually puts it 0.2 to 0.7 eV under the highest, and with nitrogen can put it further. Its conduction edge passes over up to as many empty levels that are spread over fewer than ten atoms.", "run_times": ["r²SCAN and HSE06 on the channel's crystal (8 atoms): 8 s on 16 vCPUs (Intel Xeon).", "melt, quench and vibrations of the glass with PET-MAD, 6 runs (105 atoms): 1,685 to 2,879 s each on 4 vCPUs (AMD EPYC).", "r²SCAN relaxation of the glass in the DFT code, 6 runs (105 atoms): 260 to 585 s each on 16 vCPUs (AMD EPYC, Intel Xeon).", "levels of the glass in the DFT code, once with HSE06 and twice with dielectric-dependent PBE0, 6 runs (105 atoms): 234 to 442 s each on 16 vCPUs (AMD EPYC).", "melt and quench of the insulator on the channel with PET-MAD, 10 runs (279 atoms): 723 to 2,339 s each on 16 vCPUs (AMD EPYC, Intel Xeon).", "r²SCAN relaxation of the stack in the DFT code, 10 runs (375 atoms): 193 to 416 s each on 16 vCPUs (AMD EPYC, Intel Xeon)."]}